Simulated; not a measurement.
{"formula": "Ba2AgAu3Sn4", "space_group": "P-4m2", "property": "Mössbauer parameters", "of": {"nucleus": "197Au"}, "method": {"name": "r²SCAN", "program": "dft", "known_error": "Those of linear gold(I) were 11 to 38% too small, and those of square-planar gold(III) up to 1.9 mm/s off, most of all where the measured one is near zero."}, "notes": ["Spin–orbit coupling is left out, which can move the gradients at and beside Au and Sn. In our tests it moved some heavy elements' by next to nothing, and Bi's in Bi₂Se₃ by over half.", "The line was fitted to shifts from −1.47 to +2.45 mm/s, so one outside that range may be further off."], "caution": "Some of these results are doubtful; see the notes after them.", "values": {"sites": {"Au1": {"isomer_shift_mm_per_s": null, "quadrupole_splitting_mm_per_s": -0.39, "Vzz_1e21_V_per_m2": -3.69, "asymmetry": 0, "Vzz_axis": "along c"}, "Au2": {"isomer_shift_mm_per_s": null, "quadrupole_splitting_mm_per_s": -0.35, "Vzz_1e21_V_per_m2": -3.31, "asymmetry": 0.2, "Vzz_axis": "along c (towards a neighbouring Sn)"}}}, "structure": {"cell": {"a": 4.823, "c": 11.333}, "sites": [["Ba", "2g", 0, 0.5, 0.2441], ["Ag", "1a", 0, 0, 0], ["Au", "1b", 0.5, 0.5, 0], ["Au", "2g", 0, 0.5, 0.6303], ["Sn", "1c", 0.5, 0.5, 0.5], ["Sn", "1d", 0, 0, 0.5], ["Sn", "2g", 0, 0.5, 0.8736]], "relaxed_in": "r²SCAN", "starting_structure": "a calculated one from the Alexandria database"}, "ground_state": {"method": "r²SCAN", "program": "dft", "energy_above_hull_meV_per_atom": 0, "magnetic_order": "none"}, "notes_on_the_results": {"notes": ["The parameters are for atoms at rest. Velocities are for the γ ray of 77.3 keV. The splitting has the sign of eQVzz, for the ground level's tabulated quadrupole moment Q of +547 mb (Stone, IAEA, INDC(NDS)-0833, 2021). A site's number counts its element's sites in the structure's order.", "At Au1 the isomer shift comes out as +2.71 mm/s.", "At Au1, a coarser mesh of k-points changes the quadrupole splitting by 0.05 mm/s.", "At Au2 the isomer shift comes out as +3.45 mm/s.", "At Au2, a coarser mesh of k-points changes the quadrupole splitting by 0.05 mm/s.", "By Löwdin's projections in the DFT code, Au1's d orbitals hold 9.66 electrons, and dxy + dx²−y² − (dxz + dyz)/2 − dz² is +0.01, with z along the axis of Vzz; Au2's d orbitals hold 9.61 electrons, and dxy + dx²−y² − (dxz + dyz)/2 − dz² is −0.01, with z along the axis of Vzz. These counts move charge from anions to cations, so they compare only between sites with like neighbours, and to about 0.03 electron. A positive imbalance makes Vzz more positive, but uneven p orbitals, which aren't counted, often outweigh it.", "The isomer shift is against a source in Pt, from the density at the nucleus by a straight line that is fitted to the measured shifts of 12 sites. It misses those by nearly a fifth of their range, so the shift isn't given as a value."]}, "run_times": {"this_property": ["r²SCAN single point with electric field gradients (10 atoms, 1,440 k-points): 2.5 min on 4 vCPUs (Intel Xeon).", "r²SCAN single point with electric field gradients on a coarser k-mesh as a check (10 atoms, 726 k-points): 1.9 min on 4 vCPUs (Intel Xeon).", "r²SCAN single point (10 atoms, 300 k-points): 44 s on 4 vCPUs (AMD EPYC).", "Together these used 21 vCPU-minutes."]}}